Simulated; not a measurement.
{"formula": "Ca2TaVO6", "space_group": "P-1", "property": "band gap", "method": {"name": "HSE06, without phonons or spin–orbit coupling, but for the values that name the coupling", "program": "dft", "known_error": "In our tests on seven magnetic oxides of Ti or V, HSE06's gap was 0.9 to 2.2 eV wider than the measured one."}, "notes": ["Whether the gap is direct is judged in the zone of the magnetic cell, which is twice as large as the crystal's primitive cell and folds its bands.", "HSE06 can hold up moments and open a false gap in a compound that is really a metal, as many with one d electron or a mixed valence are.", "That is with the moments along c, and is only an estimate, since a magnet's band edges may be other states in the two methods.", "The remaining notes are on the crystal's structure and ground state.", "r²SCAN+U can choose the wrong magnetic order, or give one to a crystal that really has none.", "With a U, an order of the d orbitals can distort a crystal far more than it really does."], "structure": {"cell": {"a": 5.449, "b": 5.453, "c": 5.509, "alpha": 119.53, "beta": 119.31, "gamma": 90.35}, "sites": [["Ca", "2i", 0.2519, 0.7328, 0.4854], ["Ta", "1a", 0, 0, 0], ["V", "1e", 0.5, 0.5, 0], ["O", "2i", 0.1958, 0.6954, 0.0007], ["O", "2i", 0.2561, 0.1543, 0.9116], ["O", "2i", 0.2954, 0.2928, 0.4897]], "relaxed_in": "r²SCAN+U (U = 1 eV on V)", "starting_structure": "a calculated one from the Alexandria database"}, "values": {"band_gap_eV": 2.38, "gap_type": "indirect", "least_direct_gap_eV": 2.52, "band_gap_with_spin_orbit_eV": 2.38, "sizes_of_the_largest_moments_within_atomic_spheres_μB": {"V": 1.5}}, "ground_state": {"method": "r²SCAN+U", "program": "dft", "energy_above_hull_meV_per_atom": 17, "band_gap_eV": 0.98, "band_gap_with_spin_orbit_eV": 0.97, "magnetic_order": "antiferromagnetic"}, "notes_on_the_results": {"notes": ["Spin–orbit coupling doesn't change the gap in r²SCAN+U on this structure, and so is taken not to change HSE06's.", "The remaining notes are on the crystal's structure and ground state.", "The crystal's relaxation began in space group C2/m with 10 atoms in the primitive cell, and didn't keep that symmetry.", "The crystal lies 17 meV per atom above another structure of this formula, one from Alexandria in space group P2_1/c."]}, "run_times": {"this_property": ["HSE06 single point with band energies (20 atoms, 32 k-points, bands at 1 k-point, spin-polarised): 45 s on 16 vCPUs (AMD EPYC)."]}}